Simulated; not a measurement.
{"kind": "a ferroelectric domain wall's energy and its barrier to moving", "material": "PbTiO₃", "phase": "the tetragonal perovskite (P4mm), whose non-polar parent is cubic", "condition": "on its own relaxed lattice", "wall": "180° wall on (100)", "method": "Plane-wave PAW DFT at 0 K, with no applied field and no zero-point energy, in our DFT code, whose builds are named with the runs below. The main method is r²SCAN+rVV10, on whose forces the structures were relaxed. The periodic cell has 45 sites and two walls, and is 35 Å long. Its first two vectors are the single domain's, and its third was free. The two domains were joined at a plane and relaxed, from 2 starts. The learned potential PET-MAD then relaxed 15 shaken or shifted copies of one wall, and found no other low form that passed our tests. The step is a climbing elastic band of 5 images, on which one wall moves by 3.87 Å to its next like place, everywhere at once. PET-MAD relaxed 6 starting paths, and DFT 1 of them, with steps that the potential proposed. All that was done again in r²SCAN and PBEsol, each from its own relaxed crystal. The values in LDA and HSE06 are single points on the main method's structures, which tend to agree better than separate relaxations would. In one test such points' barriers in the LDA and HSE06 changed by 15 mJ/m² with the cell's length, or about a fifth of a typical 180° wall's. Our DFT code's energies are on a 6×6×1 k-mesh through Γ, where the relaxations had it shifted, at a cutoff of 540 eV (510 in HSE06). Its search for lower electronic states was on for each of those points, which were closed shells, without spin. A real wall moves far more easily, by small nuclei and with the help of heat.", "numerical_checks": "In a few early wurtzites and PbTiO₃, VASP's wall energies and barriers on the same structures lay within 3% of these. In 19 walls a search three times as wide changed no energy by over 0.1%, and lowered no barrier by over 3.4 mJ/m² (7%). In short cells of 17 wurtzites and PbTiO₃ the RPA's wall energies lay 3 to 14% over r²SCAN's, and its barriers within 9%. In AgI, CuI and CuBr its energies were 25 to 290% higher, and its barriers up to 41%. In nine fluorites its energies lay within 3%, but for the Pbca wall's, which were about 10 mJ/m² (35 to 71%) lower, and its barriers were up to 54% higher. In longer cells GaN's values moved by under 1%, and the energy and barrier of PbTiO₃'s 90° wall by 1.5 and 11%.", "series": ["Domain walls in PbTiO₃, on its own relaxed lattice, changing the wall", "The 180° wall on (100), in bulk PbTiO₃ that is strained across its polar axis, changing the biaxial strain", "The 180° wall on (100), in crystals of the perovskite family on their own lattices, changing the crystal"], "lab_check": "No measured barrier or binding energy was found, nor any directly measured wall energy, so those are unchecked. The check on walls' widths was missed. In the main method PbTiO₃'s 90° wall has a width 2ξ of 3.5 Å, against 10 to 15 Å imaged at room temperature (65 to 77% less), and its energy of 70 mJ/m² is 40% above an estimate from those images (both as quoted in arXiv:cond-mat/0109257). Its 180° wall on SrTiO₃'s lattice goes from −90% to +90% in 1.4 cells, against 2 to 3 (arXiv:2209.01912). BaTiO₃'s 90° wall couldn't be compared, since its unstrained tetragonal phase is unstable at 0 K. PbTiO₃'s c/a is 1.086 in the main method and 1.167 in plain r²SCAN, against 1.064 at room temperature (2 and 10% more; doi:10.1107/S2052520616005114). Fe paired with an oxygen vacancy pins walls more than Nb does, as the hardening of PZT suggests (PMC5458888).", "wall_energy_mJ_per_m2": {"r²SCAN+rVV10": 221.6, "r²SCAN": 309.0, "PBEsol": 231.9, "LDA": 230.1, "HSE06": 243.6}, "barrier_to_one_step_mJ_per_m2": {"r²SCAN+rVV10": 137.0, "r²SCAN": 444.1, "PBEsol": 192.4, "LDA": 150.9, "HSE06": 169.6}, "agreement": "The methods agree on the sign of the wall's energy, and span 28% of the largest value. The methods agree on the sign of the barrier, and span 69% of the largest value.", "frame": "The wall lies in the xy plane, with the domain A above it and B below, and a step moves it upwards, so that B grows. From the non-polar parent, A's cations are shifted against its anions towards +x, and B's towards −x, and at a 90° wall both towards +z as well. A row is a line of atoms along x.", "in_r²SCAN+rVV10": {"single_domain": {"lattice_Å": {"a": 3.875, "c": 4.21}, "change_of_polarisation_as_the_wall_passes_by_Berry_phases_µC_per_cm2": 193.3}, "expansion_across_the_wall_pm": 0, "offset_of_A's_Ti_lattice_from_B's_along_x_and_y_pm": [38, 0], "width_2ξ_of_a_tanh_profile_Å": 2.8, "largest_polar_shift_along_y_in_the_wall_Å": 0.0, "rows_across_the_wall": {"columns": "element, height above the wall (Å), shift along x (Å) from the middle of its 12 or 6 oxygens", "rows": ["Pb -8.4 -0.518", "Ti -6.4 -0.354", "Pb -4.5 -0.525", "Ti -2.5 -0.320", "Pb -0.6 -0.212", "Ti 1.3 0.265", "Pb 3.3 0.503", "Ti 5.2 0.353", "Pb 7.1 0.517"]}, "bonds_and_charges": {"about": "An ion's neighbours are the counter-ions within 1.27 times the mean of its three shortest bonds.", "in_a_domain": {"Ti": {"ions_by_number_of_neighbours": {"5": 1}, "shortest_mean_longest_bond_Å": [1.764, 1.929, 1.971], "least_and_most_Bader_charge": [2.3, 2.3]}, "O": {"least_and_most_Bader_charge": [-1.27, -1.19]}, "Pb": {"ions_by_number_of_neighbours": {"8": 1}, "shortest_mean_longest_bond_Å": [2.5, 2.644, 2.788], "least_and_most_Bader_charge": [1.43, 1.43]}}, "within_2.9_Å_of_the_wall": {"Ti": {"ions_by_number_of_neighbours": {"5": 1, "6": 1}, "shortest_mean_longest_bond_Å": [1.787, 1.971, 2.407], "least_and_most_Bader_charge": [2.3, 2.31]}, "O": {"least_and_most_Bader_charge": [-1.27, -1.21]}, "Pb": {"ions_by_number_of_neighbours": {"12": 1}, "shortest_mean_longest_bond_Å": [2.612, 2.823, 3.108], "least_and_most_Bader_charge": [1.44, 1.44]}}, "the_same_at_the_top_of_the_step": {"Pb": {"ions_by_number_of_neighbours": {"12": 2}, "shortest_mean_longest_bond_Å": [2.498, 2.831, 3.229], "least_and_most_Bader_charge": [1.43, 1.43]}, "O": {"least_and_most_Bader_charge": [-1.29, -1.23]}, "Ti": {"ions_by_number_of_neighbours": {"6": 1}, "shortest_mean_longest_bond_Å": [1.838, 1.995, 2.11], "least_and_most_Bader_charge": [2.33, 2.33]}}}, "step": {"wall's_area_in_the_cell_Å2": 16.3, "images'_energies_meV": [0, 2, 46, 139, -2, 0, 0], "share_of_the_step's_dipole_by_formal_charges": [0.0, 0.0, 0.16, 0.36, 0.73, 0.82, 1.0], "furthest_move": "Pb, by 0.53 Å", "field_that_would_tilt_every_image_below_the_start_to_first_order_MV_per_cm": 5.1}}, "in_r²SCAN": {"lattice_Å": {"a": 3.842, "c": 4.484}, "change_of_polarisation_as_the_wall_passes_by_Berry_phases_µC_per_cm2": 233.1, "width_2ξ_Å": 2.2}, "in_PBEsol": {"lattice_Å": {"a": 3.857, "c": 4.276}, "change_of_polarisation_as_the_wall_passes_by_Berry_phases_µC_per_cm2": 204.2, "width_2ξ_Å": 2.5}, "beyond_DFT": {"about": "Single points in a shorter cell, of 25 atoms, on the main method's structures and lattice. The RPA is on r²SCAN's orbitals, at 570 eV with a screening cutoff of 400 eV, and its convergence wasn't tested. r²SCAN's values there differ from its own above by over a fifth, so only the two methods' difference should be read. Our DFT code warned of nothing.", "wall_energy_and_barrier_mJ_per_m2": {"RPA": [231, 144], "r²SCAN": [218, 154]}}, "band_edges": {"about": "On the k-mesh, with the potentials lined up in the middles of the domains.", "r²SCAN+rVV10": {"gap_of_a_single_domain_eV": 2.038, "gap_of_the_cell_with_walls_eV": 2.04, "shifts_of_its_valence_and_conduction_edges_eV": [-0.04, -0.03]}, "HSE06": {"gap_of_a_single_domain_eV": 2.92, "gap_of_the_cell_with_walls_eV": 2.906, "shifts_of_its_valence_and_conduction_edges_eV": [-0.04, -0.05]}}, "structure_in_r²SCAN+rVV10": {"about": "The atoms within 5.5 Å of the plane where the domains were joined, in Å.", "cell": [[4.21, 0.0, 0.0], [0.0, 3.875, 0.0], [0.0, 0.0, 34.883]], "atoms": ["Pb -0.393 0.019 -3.880", "O 2.247 1.956 -3.876", "Ti 1.898 1.957 -1.920", "O 0.111 1.956 -1.900", "O 2.236 0.019 -1.941", "Pb -0.206 0.021 -0.018", "O 2.154 1.956 -0.010", "Ti 2.244 1.957 1.945", "O -0.164 1.956 1.934", "O 1.966 0.019 1.941", "Pb 0.323 0.020 3.873", "O 1.906 1.956 3.883"]}, "run_times": ["r²SCAN+rVV10 relaxation of the unit cell in our DFT code, with starts or steps proposed by the learned potential PET-MAD, and its Berry phases (5 atoms): 31 s on 8 vCPUs (AMD EPYC).", "r²SCAN+rVV10 relaxations and elastic bands of a clean wall in our DFT code, with starts or steps proposed by the learned potential PET-MAD, 2 runs (25 to 45 atoms): 485 to 1,004 s each on 8 vCPUs (AMD EPYC).", "r²SCAN+rVV10 single points in our DFT code, with a search for lower electronic states (45 atoms): 272 s on 8 vCPUs (AMD EPYC).", "LDA single points in our DFT code, with a search for lower electronic states (45 atoms): 65 s on 8 vCPUs (AMD EPYC).", "HSE06 single points in our DFT code, with a search for lower electronic states (45 atoms): 41 s on one H200.", "r²SCAN relaxation of the unit cell in our DFT code, with starts or steps proposed by the learned potential PET-MAD, and its Berry phases (5 atoms): 49 s on 8 vCPUs (AMD EPYC).", "r²SCAN relaxations and elastic bands of a clean wall in our DFT code, with starts or steps proposed by the learned potential PET-MAD (45 atoms): 2,555 s on 8 vCPUs (AMD EPYC).", "r²SCAN single points in our DFT code, with a search for lower electronic states (45 atoms): 277 s on 8 vCPUs (AMD EPYC).", "PBEsol relaxation of the unit cell in our DFT code, with starts or steps proposed by the learned potential PET-MAD, and its Berry phases (5 atoms): 38 s on 8 vCPUs (AMD EPYC).", "PBEsol relaxations and elastic bands of a clean wall in our DFT code, with starts or steps proposed by the learned potential PET-MAD (45 atoms): 1,093 s on 8 vCPUs (AMD EPYC).", "PBEsol single points in our DFT code, with a search for lower electronic states (45 atoms): 74 s on 8 vCPUs (AMD EPYC).", "single point with r²SCAN, then the RPA, in our DFT code, 3 runs (25 atoms): 45 to 54 s each on one H200."]}